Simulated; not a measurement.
{"formula": "RbHg2F8", "space_group": "C2/m", "property": "Bader charges", "method": {"name": "r²SCAN+rVV10, with Bader's analysis of the density", "program": "our DFT code", "known_error": "In our tests on over 100 crystals, our DFT code's and VASP's mean charges of an element differed by 0.01 e in the median, and by about 0.3 e at most, in perchlorates, where our DFT code's match a calculation with all the electrons."}, "notes": ["Sites are numbered by element in the order of the structure's list, and are given only where an element's atoms differ by 0.05 e or more.", "A Bader charge is not an oxidation state: in a salt it's usually smaller, and in an alloy it also counts how the atoms share the space.", "Our own script averages the atoms' charges, and gives any maximum of the density on a bond between two like atoms of a non-metal or metalloid to those atoms.", "Electrons between the atoms, as in an electride, count as an atom's unless the density has a maximum there.", "The values leave out spin–orbit coupling.", "The remaining notes are on the crystal's structure and ground state.", "Without a U, r²SCAN+rVV10 can turn an insulating oxide or halide with moments into a metal.", "r²SCAN+rVV10 can give a metal moments that are too large, or that the real one lacks, and can choose the wrong order."], "caution": "The crystal's structure or ground state is in some doubt; see the notes after the results.", "structure": {"cell": {"a": 10.035, "b": 8.284, "c": 5.016, "beta": 102.4}, "sites": [["Rb", "2a", 0, 0, 0], ["Hg", "4i", 0.3626, 0, 0.7012], ["F", "4i", 0.1612, 0, 0.6228], ["F", "4i", 0.4309, 0, 0.2256], ["F", "8j", 0.1342, 0.2636, 0.2827]], "relaxed_in": "r²SCAN+rVV10", "starting_structure": "a calculated one from the Alexandria database"}, "values": {"mean_charges_e": {"Rb": 0.94, "Hg": 1.75, "F": -0.55}, "charges_of_unlike_sites_e": {"F1": -0.53, "F2": -0.59, "F3": -0.55}, "mean_basin_volumes_Å3": {"Rb": 26.2, "Hg": 16.4, "F": 16.4}}, "ground_state": {"method": "r²SCAN+rVV10", "program": "our DFT code", "energy_above_hull_meV_per_atom": 69, "magnetic_order": "ferromagnetic", "kind_of_order_is_decided_in_this_method": false}, "notes_on_the_results": {"notes": ["The basins leave out 6% of the cell, where the density is under 0.001 electrons per bohr³.", "The remaining notes are on the crystal's structure and ground state.", "The crystal's strongest bonds, judged by their lengths, formed layers before its relaxation, and now form a three-dimensional network.", "The crystal lies 69 meV per atom above another structure of this formula, one built by analogy with a form of RbCe₂F₈, in space group P-1.", "The magnetic order is undecided, since the lowest states are too close to rank with confidence.", "The ground state's Fermi level lies about 0.2 eV above a gap of about 1.2 eV, with 1 electron between them for every 11 atoms."]}, "run_times": {"this_property": ["Our DFT code, r²SCAN+rVV10 single point with Bader charges (11 atoms, 480 k-points, spin-polarised): 49 s on 16 vCPUs (Intel Xeon)."]}}